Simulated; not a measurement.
{"formula": "C21H23NO5S", "space_group": "P1", "property": "effective masses", "method": {"name": "r²SCAN+rVV10 without spin–orbit coupling or phonons, as the bare bands' conductivity masses, averaged over each edge's carriers at 300 K", "program": "The DFT code and BoltzTraP2 26.3.1"}, "notes": ["A carrier's mass is the harmonic mean over directions.", "The distance to the next band is the least at one k-point, among the states within 0.1 eV of the edge.", "A density-of-states mass gives the effective density of states at 300 K, and can lie under the conductivity mass where a band isn't parabolic.", "Values are capped at 50 mₑ. A heavier mass is only rough, and the interpolation's noise can make it far too light.", "Coordinates of k are in the reciprocal axes of the conventional cell.", "The remaining notes are on the crystal's structure and ground state.", "In a crystal of molecules, the gap in r²SCAN+rVV10 was typically 35 to 45% narrower than by G₀W₀ in our tests."], "caution": "Some of these results are doubtful; see the notes after them.", "values": {"electron_mass_mₑ": 12, "electron_masses_by_direction_mₑ": {"along a": 4.2, "at 16° from the normal to the ac plane": "over 50", "at 18° from c": "over 50"}, "electron_density_of_states_mass_mₑ": 8.2, "effective_density_of_conduction_states_at_300_K_per_cm3": 5.9e+20, "conduction_bottom_at": "zone-boundary point k = (0.5, −0.5, 0)", "distance_to_the_next_conduction_band_eV": 0.83, "hole_mass_mₑ": 10, "hole_masses_by_direction_mₑ": {"at 6° from [111]": 4.2, "at 15° from [1−10]": 25, "at 26° from [11−1]": "over 50"}, "hole_density_of_states_mass_mₑ": 12, "effective_density_of_valence_states_at_300_K_per_cm3": 1e+21, "valence_top_at": "zone-boundary point k = (0, 0.5, −0.5)", "distance_to_the_next_valence_band_eV": 0.04}, "structure": {"cell": {"a": 5.555, "b": 9.384, "c": 10.768, "alpha": 112.1, "beta": 97.53, "gamma": 104.64}, "sites": [["C", "1a", 0, 0, 0], ["C", "1a", 0.0095, 0.7587, 0.7593], ["C", "1a", 0.0002, 0.3363, 0.741], ["C", "1a", 0.0752, 0.7058, 0.532], ["C", "1a", 0.0936, 0.2794, 0.1884], ["C", "1a", 0.0934, 0.1037, 0.1569], ["C", "1a", 0.1742, 0.7744, 0.6746], ["C", "1a", 0.2661, 0.5417, 0.1777], ["C", "1a", 0.275, 0.3837, 0.1438], ["C", "1a", 0.4284, 0.6469, 0.1393], ["C", "1a", 0.451, 0.3327, 0.0705], ["C", "1a", 0.5086, 0.1264, 0.4174], ["C", "1a", 0.5544, 0.1564, 0.705], ["C", "1a", 0.6031, 0.595, 0.0665], ["C", "1a", 0.6149, 0.4392, 0.0333], ["C", "1a", 0.6509, 0.6042, 0.5595], ["C", "1a", 0.7478, 0.6726, 0.7023], ["C", "1a", 0.7785, 0.1852, 0.6409], ["C", "1a", 0.8139, 0.6214, 0.4746], ["C", "1a", 0.864, 0.0369, 0.5868], ["C", "1a", 0.9121, 0.0283, 0.2262], ["H", "1a", 0.0797, 0.3168, 0.8293], ["H", "1a", 0.1522, 0.3626, 0.6901], ["H", "1a", 0.1286, 0.5794, 0.2339], ["H", "1a", 0.2028, 0.7216, 0.4667], ["H", "1a", 0.3772, 0.8416, 0.7207], ["H", "1a", 0.4194, 0.7687, 0.1675], ["H", "1a", 0.3955, 0.0494, 0.6324], ["H", "1a", 0.4649, 0.2123, 0.0445], ["H", "1a", 0.4476, 0.5365, 0.5145], ["H", "1a", 0.4885, 0.2618, 0.7372], ["H", "1a", 0.6345, 0.2858, 0.3365], ["H", "1a", 0.6167, 0.1369, 0.7959], ["H", "1a", 0.6217, 0.6597, 0.769], ["H", "1a", 0.7322, 0.6761, 0.0359], ["H", "1a", 0.7541, 0.4008, 0.9789], ["H", "1a", 0.7046, 0.9293, 0.5147], ["H", "1a", 0.714, 0.0094, 0.1789], ["H", "1a", 0.7375, 0.5689, 0.3633], ["H", "1a", 0.9366, 0.9136, 0.2167], ["H", "1a", 0.9376, 0.0142, 0.6742], ["H", "1a", 0.9353, 0.4419, 0.7785], ["H", "1a", 0.9592, 0.1106, 0.3358], ["H", "1a", 1.0171, 0.0564, 0.5349], ["O", "1a", 0.3472, 0.0998, 0.196], ["O", "1a", 0.3795, 0.9891, 0.3917], ["O", "1a", 0.704, 0.2297, 0.5265], ["O", "1a", 0.8346, 0.0187, 0.929], ["O", "1a", 0.9405, 0.3283, 0.2493], ["N", "1a", 0.4676, 0.2083, 0.3357], ["S", "1a", 0.1481, 0.8474, 0.9397]], "relaxed_in": "r²SCAN+rVV10", "starting_structure": "a measured one from the Crystallography Open Database"}, "ground_state": {"method": "r²SCAN+rVV10", "program": "dft", "energy_above_hull_meV_per_atom": 218, "magnetic_order": "none"}, "notes_on_the_results": {"notes": ["Electrons, whose edge lies at the zone-boundary point k = (0.5, −0.5, 0): 4.25 mₑ along a, 67 at 16° from the normal to the ac plane and 140 at 18° from c, with a harmonic mean of 11.6. Their density-of-states mass, with all bands and valleys, is 8.20 mₑ. At the edge's own wavevector, the next band lies 0.86 eV higher. Among the states within 0.1 eV of the edge, that vertical distance falls to about 0.83 eV.", "Holes, whose edge lies at the zone-boundary point k = (0, 0.5, −0.5): 4.24 mₑ at 6° from [111], 25.3 at 15° from [1−10] and 69 at 26° from [11−1], with a harmonic mean of 10.4. Their density-of-states mass, with all bands and valleys, is 11.9 mₑ. At the edge's own wavevector, the next band lies 0.28 eV lower. Among the states within 0.1 eV of the edge, that vertical distance falls to about 0.04 eV.", "HSE06 puts the valence top at zone-boundary point k = (0.5, 0, −0.5), so the holes' masses may differ from these."], "on_the_method": {"known_error": "We have no test on crystals of molecules or on bands as narrow as its electrons' and holes', whose masses depend strongly on the functional, and whose real carriers often hop as small polarons."}}, "run_times": {"this_property": ["r²SCAN+rVV10 single point with band energies, 4 runs (51 atoms, 24 k-points): from 28 s (bands at 71 k-points) to 56 s (bands at 320 k-points) on 16 vCPUs, summing to 3.0 min.", "BoltzTraP2, band interpolation and Boltzmann transport (51 atoms, 6 bands, 331 irreducible k-points): 3 s on 4 vCPUs (AMD EPYC).", "Together these used 48 vCPU-minutes."]}}